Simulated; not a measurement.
{"formula": "EuVO4", "space_group": "I4_1/amd", "property": "the band gap in LAK, TASK, mTASK or HLE17, semilocal stand-ins for a hybrid", "method": {"name": "a meta-GGA made for gaps, starting from the crystal as relaxed in r²SCAN", "program": "VASP 6.6.1", "settings": {"functional": "HLE17"}, "run_in": "HLE17", "in_general": "Each meta-GGA is self-consistent on the ground state's structure and magnetic order, without spin–orbit coupling. Against measured gaps, our mean signed errors for s–p semiconductors and for insulators over 4.5 eV were: TASK +0.1 and −0.5 eV, mTASK +0.4 and +0.5, LAK −0.2 and −2.4, HLE17 −0.3 and −1.7, and r²SCAN −0.6 and −2.5. All were low for oxides with empty d shells, and TASK averaged −0.7 in oxides and fluorides. VASP gives the levels, and our own scripts find the band edges. Any check in GPAW calls Libxc through a wrapper of our own for LAK and HLE17, and makes some of its PAW files afresh.", "caveats": ["In an insulator, potentials of this kind put the f levels of Eu too near the Fermi level. So a real gap that involves them usually comes out too small, and is often missing where the shell holds electrons.", "HLE17's authors scaled its exchange and correlation empirically, partly to match semiconductors' measured band gaps, and this crystal may have been among those used."]}, "notes": ["In an insulator, potentials of this kind put the f levels of Eu too near the Fermi level. So a real gap that involves them usually comes out too small, and is often missing where the shell holds electrons."], "values": {"band_gap_in_HLE17_in_eV": 0, "excess_of_the_least_direct_gap_over_the_band_gap_in_HLE17_in_eV": null}, "structure": {"origin_choice": 2, "cell": {"a": 7.247, "c": 6.36}, "sites": [["Eu", "4a", 0, 0.75, 0.125], ["V", "4b", 0, 0.25, 0.375], ["O", "16h", 0, 0.0685, 0.2036]], "relaxed_in": "r²SCAN", "starting_structure": "a calculated one from the Materials Project"}, "notes_on_the_results": {"notes": ["Band gap in HLE17, by VASP, on the structure and in the magnetic order that r²SCAN gave: none, as the valence and conduction bands overlap, by at least 0.14 eV. It is a half-metal, with a gap of 3.63 eV in the minority spin. It keeps the ground state's symmetry and order of moments, so a gapped state with the orbitals or the charges ordered otherwise would be missed.", "Band gap in r²SCAN itself, by our DFT code in the ground state: 0.50 eV, indirect, from a point near k = (0, 0, 0.72) to a point near k = (0, 0, 0.44). Here k is in the reciprocal axes of the conventional cell.", "Moments within atomic spheres in HLE17: Eu 6.41 μB (r²SCAN has 5.93), O 0.15 μB (r²SCAN has 0.02)."]}, "run_times": {"this_calculation": ["VASP, HLE17 ground state and band-edge search, including its r²SCAN start (12 atoms, 5×5×5 k-mesh, spin-polarised): 63 min on 16 vCPUs (AMD EPYC)."]}}